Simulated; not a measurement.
{"formula": "Na3Fe(AsO4)(BO3)", "space_group": "P2_1/m", "property": "electric field gradients and quadrupole couplings", "method": {"name": "r²SCAN+U (U = 2.5 eV on Fe)", "program": "dft", "known_error": "In our tests on 74 crystals, none a known magnet or with a U, 83 quadrupole couplings lay typically 10% from the measured ones, but small ones can be far off, and in four salts with nearly degenerate d orbitals Fe's Mössbauer splittings were mostly 1.6 to 3 times too large."}, "notes": ["The gradients are for atoms at rest. Vzz is the tensor's principal value of largest size. A coupling is the size of eQVzz/h, for the isotope's tabulated quadrupole moment Q (Stone, IAEA, INDC(NDS)-0833, 2021). A site's number counts its element's sites in the structure's order.", "The gradients are those of the magnetic state, whose order, uneven filling of the orbitals or slight distortion can give a site a gradient or an asymmetry that the structure's symmetry forbids. Where it makes a site's atoms differ, the largest is given. An NQR line leaves out the hyperfine field of that order, which would split it.", "The remaining notes are on the crystal's structure and ground state.", "In our tests on oxides, the gap in r²SCAN with a U missed measured ones by 0.5 eV on average, and was about as often too wide as too narrow.", "r²SCAN+U can choose the wrong magnetic order, or give one to a crystal that really has none."], "caution": "Some of these results are doubtful; see the notes after them.", "values": {"sites": {"Na1": {"Vzz_1e21_V_per_m2": 1.81, "asymmetry": 0.84, "isotope": "23Na", "quadrupole_coupling_size_MHz": 4.56, "highest_NQR_line_MHz": 2.53}, "Na2": {"Vzz_1e21_V_per_m2": -1.6, "asymmetry": 0.77, "isotope": "23Na", "quadrupole_coupling_size_MHz": 4.01, "highest_NQR_line_MHz": 2.19}, "Fe": {"Vzz_1e21_V_per_m2": -4.52, "asymmetry": 0.64}, "B": {"Vzz_1e21_V_per_m2": 2.61, "asymmetry": 0.33, "isotope": "11B", "quadrupole_coupling_size_MHz": 2.56, "highest_NQR_line_MHz": 1.3}, "As": {"Vzz_1e21_V_per_m2": 1.14, "asymmetry": 0.41, "Vzz_axis": "along a (towards a neighbouring O)", "isotope": "75As", "quadrupole_coupling_size_MHz": 8.58, "highest_NQR_line_MHz": 4.41}, "O1": {"Vzz_1e21_V_per_m2": 13.2, "asymmetry": 0.07, "isotope": "17O", "quadrupole_coupling_size_MHz": 8.17, "highest_NQR_line_MHz": 2.45}, "O2": {"Vzz_1e21_V_per_m2": 3.94, "asymmetry": 0.56, "isotope": "17O", "quadrupole_coupling_size_MHz": 2.44, "highest_NQR_line_MHz": 0.693}, "O3": {"Vzz_1e21_V_per_m2": 12.2, "asymmetry": 0.28, "isotope": "17O", "quadrupole_coupling_size_MHz": 7.53, "highest_NQR_line_MHz": 2.23}, "O4": {"Vzz_1e21_V_per_m2": -5.23, "asymmetry": 0.56, "isotope": "17O", "quadrupole_coupling_size_MHz": 3.24, "highest_NQR_line_MHz": 0.922}, "O5": {"Vzz_1e21_V_per_m2": 3.0, "asymmetry": 0.34, "isotope": "17O", "quadrupole_coupling_size_MHz": 1.86, "highest_NQR_line_MHz": 0.545}, "O6": {"Vzz_1e21_V_per_m2": 12.7, "asymmetry": 0.17, "isotope": "17O", "quadrupole_coupling_size_MHz": 7.89, "highest_NQR_line_MHz": 2.35}}}, "structure": {"cell": {"a": 5.257, "b": 6.745, "c": 8.98, "beta": 91.07}, "sites": [["Na", "2e", 0.2427, 0.25, 0.0732], ["Na", "4f", 0.2448, 0.0022, 0.7572], ["Fe", "2e", 0.7761, 0.25, 0.6698], ["B", "2e", 0.728, 0.25, 0.9384], ["As", "2e", 0.2884, 0.25, 0.4235], ["O", "2e", 0.1331, 0.25, 0.585], ["O", "2e", 0.5277, 0.25, 0.8328], ["O", "2e", 0.6059, 0.25, 0.4646], ["O", "2e", 0.6937, 0.25, 0.0857], ["O", "2e", 0.9642, 0.25, 0.8704], ["O", "4f", 0.2149, 0.0543, 0.3139]], "relaxed_in": "r²SCAN+U (U = 2.5 eV on Fe)", "starting_structure": "a calculated one from the Materials Project"}, "ground_state": {"method": "r²SCAN+U", "program": "dft", "energy_above_hull_meV_per_atom": 27, "magnetic_order": "antiferromagnetic"}, "notes_on_the_results": {"notes": ["By Löwdin's projections, As's p orbital along the axis of Vzz holds 0.68 electrons, and the two across it 0.67 each on average. These counts move charge from anions to cations, so they compare only between sites with like neighbours, and to about 0.03 electron. In our tests an imbalance of under 0.2 electron followed the gradient poorly.", "Where the asymmetry is near 1, Vzz's sign and axis say little."]}, "run_times": {"this_property": ["r²SCAN+U single point with electric field gradients (52 atoms, 63 k-points, spin-polarised): 34 s on 16 vCPUs (AMD EPYC).", "r²SCAN+U single point (52 atoms, 63 k-points, spin-polarised): 2.9 min on 16 vCPUs (Intel Xeon).", "Together these used 55 vCPU-minutes."]}}